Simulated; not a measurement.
{"formula": "ScSI", "space_group": "Pmmn", "property": "relaxed structure and ground state", "method": {"name": "r²SCAN", "program": "dft", "spin_orbit_shift_from": {"band gap": "r²SCAN+SOC", "formation energy": "r²SCAN+SOC"}, "in_general": "The crystal is relaxed with density functional theory in a plane-wave PAW code, using r²SCAN, a meta-GGA functional, with spin. DFT starts from a learned potential's guess (PET-MAD or PET-OMat) where that lies near the starting structure, and from the starting structure too where the guess goes far. A few collinear magnetic orders are tried wherever a moment survives, and the relaxation keeps the starting symmetry unless such an order lowers it. All this is at 0 K, for perfectly ordered crystals, without zero-point energy, spin–orbit coupling, a Hubbard U or long-range dispersion forces."}, "structure": {"origin_choice": 2, "cell": {"a": 3.922, "b": 5.081, "c": 9.377}, "sites": [["Sc", "2a", 0.25, 0.25, 0.1085], ["S", "2b", 0.25, 0.75, 0.0709], ["I", "2b", 0.25, 0.75, 0.6653]], "relaxed_in": "r²SCAN", "starting_structure": "a calculated one, made by putting other elements into a structure from the Materials Project or the Crystallography Open Database and relaxing it with the learned potential PET-OMat", "before_relaxation": {"space_group": "Pmmn", "origin_choice": 2, "cell": {"a": 3.927, "b": 5.105, "c": 10.147}, "sites": [["Sc", "2a", 0.25, 0.25, 0.0992], ["S", "2b", 0.25, 0.75, 0.0671], ["I", "2b", 0.25, 0.75, 0.6909]]}}, "values": {"volume_Å3_per_atom": 31.14, "density_g_per_cm3": 3.62, "formation_energy_eV_per_atom": -1.883, "cohesive_energy_eV_per_atom": 4.63, "band_gap_eV": 2.1, "least_direct_gap_eV": 2.11, "formation_energy_with_spin_orbit_eV_per_atom": -1.875, "band_gap_with_spin_orbit_eV": 1.96, "magnetic_order": "none"}, "notes_on_the_results": {"notes": ["Relaxed ScSI: space group Pmmn, 6 atoms in the primitive cell, 31.14 Å³ per atom, 3.62 g/cm³", "Neighbours: Sc has 4 S (2 at 2.56 and 2 at 2.58 Å) and 2 I at 2.89 Å [ScS₄I₂ octahedron, angles 85 to 99°]. S has 4 Sc (2 at 2.56 and 2 at 2.58 Å). I has 2 Sc at 2.89 Å (86° apart). The shortest Sc–Sc distance is 3.80 Å.", "The strongest bonds, judged by their lengths, form layers, and the shortest contact between those is I–I at 4.46 Å.", "DFT ends in this structure both from the starting structure and from a learned potential's guess.", "Formation energy: −1.883 eV per atom, from hcp Sc (space group P6_3/mmc, ferromagnetic in r²SCAN, unlike the real metal; the moments lower it by about 40 meV per atom), orthorhombic S₈ (space group Fddd) and solid I₂ (space group Cmce).", "Magnetism: no moments survive from a start with parallel spins.", "Band gap (r²SCAN): 2.10 eV, indirect, from Γ to a point near k = (0.12, 0, 0.5). The least direct gap is 2.11 eV, at Γ. Here k is in the reciprocal axes of the conventional cell.", "Band gap in r²SCAN, with spin–orbit coupling: 1.96 eV, against 2.10 eV without it. With it the least direct gap is 1.98 eV.", "In r²SCAN the coupling raises the formation energy by 0.008 eV per atom, to −1.875."]}, "run_times": {"this_calculation": ["r²SCAN single point, 3 runs (6 atoms): from 4 s (36 k-points) to 6 s (48 k-points, spin-polarised) on 4 vCPUs (AMD EPYC), summing to 15 s.", "r²SCAN relaxation, 4 runs (6 atoms): from 6 s (36 k-points, 6 steps) to 19 s (210 k-points, 4 steps) on 4 vCPUs, summing to 40 s.", "r²SCAN single point with band energies, 2 runs (6 atoms, 48 k-points): 5 s (bands at 35 k-points) and 15 s (bands at 84 k-points) on 4 vCPUs.", "r²SCAN+SOC single point with band energies (6 atoms, 36 k-points, bands at 13 k-points): 7 s on 4 vCPUs (AMD EPYC).", "r²SCAN+SOC single point with band energies (6 atoms, 36 k-points, with a search for the band edges over many further k-points): 10 s on 16 vCPUs (Intel Xeon).", "Together these used 8.1 vCPU-minutes."]}}